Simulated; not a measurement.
{"formula": "MgFeB14", "space_group": "Imma", "property": "refractive index and optical absorption", "method": {"name": "r²SCAN by independent particles, moved to HSE06's gap, without excitons, local fields, phonons or spin–orbit coupling", "program": "dft", "known_error": "We have no test on magnets, and in our tests on 54 other crystals with direct gaps over 1.2 eV, it missed the refractive index measured below the gap by 3% on average."}, "notes": ["HSE06 can open a false gap in a magnetic chalcogenide, pnictide or intermetallic compound of V, Cr, Fe, Co or Ni that is really a metal, or make a real gap far too wide: in one of our tests three times the measured one.", "The onsets share the error of HSE06's gap. In our tests on 44 magnetic insulators of 3d metals, HSE06 missed the measured gap, mostly an edge of absorption, by 0.7 eV on average, and was usually too wide.", "The remaining notes are on the crystal's structure and ground state.", "r²SCAN puts the magnetic metals Cr, Fe and Co too low in energy beside many of their compounds, so one that has been made can seem unstable, most of all where that element is among its competing phases.", "A non-collinear magnetic order, of which none was calculated, may be lower.", "In an intermetallic compound, boride, carbide or silicide of a transition metal, the gap in r²SCAN can be too wide as well as too narrow.", "r²SCAN can choose the wrong magnetic order, or give one to a crystal that really has none."], "caution": "Some of these results are doubtful; see the notes after them.", "values": {"refractive_index_at_long_wavelengths": 3.3, "electronic_permittivity": 10.9, "refractive_index_at_589_nm": 3.93, "refractive_index_at_589_nm_by_polarisation": {"along a": 4.07, "along b": 4.1, "along c": 3.61}, "birefringence_at_long_wavelengths": 0.182, "birefringence_at_589_nm": 0.495, "abbe_number": null, "onset_of_direct_absorption_at_1_per_μm_eV": 1.81, "onset_above_band_gap_eV": 0.3, "onset_of_direct_absorption_at_10_per_μm_eV": 1.98, "direct_absorption_at_589_nm_per_μm": 14, "efficiency_of_an_ideal_solar_cell_0.5_μm_thick_by_direct_absorption_percent": 21.8}, "structure": {"cell": {"a": 5.897, "b": 10.314, "c": 8.129}, "sites": [["Mg", "4e", 0, 0.25, 0.6406], ["Fe", "4c", 0.25, 0.25, 0.25], ["B", "8h", 0, 0.0871, 0.172], ["B", "8h", 0, 0.1448, 0.3804], ["B", "8h", 0, 0.1668, 0.9688], ["B", "16j", 0.1575, 0.0623, 0.8363], ["B", "16j", 0.2466, 0.0804, 0.0446]], "relaxed_in": "r²SCAN", "starting_structure": "a calculated one from the Alexandria database"}, "ground_state": {"method": "r²SCAN", "program": "dft", "energy_above_hull_meV_per_atom": 40, "magnetic_order": "antiferromagnetic"}, "notes_on_the_results": {"notes": ["Every transition is moved up by 1.11 eV, which makes the least direct gap 1.53 eV, as in HSE06. That is also its band gap, to within 0.02 eV.", "The transition across r²SCAN's least direct gap is forbidden or nearly so: its Kane energy 2|p|²/m is under 0.01 eV. The first transition at that point whose mean Kane energy is 1 eV or more lies 0.49 eV higher.", "The polarisations' onsets lie close together: their spread, from where one reaches 1 per μm to where all do, is 0.07 eV.", "Up to 9 eV, the mean ε₂, smoothed by 0.1 eV, has peaks of 8.2 at 2.5 eV, 7.4 at 3.7 eV and 12 at 8.5 eV.", "Light of 589 nm lies above the direct gap, so the index there is the real part of a complex one, which we haven't tested and which can change fast with the wavelength. The mean index doesn't rise from 656 nm to 486, where it is 4.08 and 3.53, so it has no Abbe number.", "Sunlight (AM1.5G) offers 28.5 mA/cm² above the band gap of 1.51 eV, of which a film 500 nm thick on a mirror, with no reflection at its front, absorbs 19.6. With only the radiative loss of a perfect absorber with that gap, a film's efficiency would be 21.8%. That is as uncertain as the absorption near the edge.", "The shift exceeds the gap that it corrects, so the strength of the absorption near the edge is uncertain. Where that absorption is strong, the index is uncertain too, even at long wavelengths. In a magnet one shift for all transitions is crude, and those within an ion's own shell, which colour many such crystals, are missing."]}, "run_times": {"this_property": ["HSE06 single point with band energies (64 atoms, 18 k-points, bands at 8 k-points, spin-polarised): 89 s on 16 vCPUs (AMD EPYC).", "r²SCAN single point with independent-particle optics (64 atoms, 90 k-points, 45-point k-mesh for the optics, 291 bands, k·p interpolation between the k-points, spin-polarised): 1.8 min on 16 vCPUs (AMD EPYC).", "r²SCAN single point with independent-particle optics (64 atoms, 90 k-points, 1 k-point for the optics, 90 empty bands, spin-polarised): 91 s on 16 vCPUs (AMD EPYC).", "Together these used 77 vCPU-minutes."]}}